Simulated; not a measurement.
{"formula": "CaRh6Bi4", "space_group": "P-6m2", "property": "optical response and colour of a metal", "method": {"name": "r²SCAN", "program": "dft", "known_error": "In our tests on 21 metals, its reflectance near 633 nm missed the measured one by 4 percentage points in the median, but by 19 to 28 in copper, TiN and AuAl₂, and in an earlier test by 38 in VN."}, "notes": ["The spectrum is that of independent particles, without local fields or spin–orbit coupling. The free electrons' damping isn't calculated, but taken as 0.1 eV. The transitions between bands are smeared by 0.1 eV, and their lifetimes, which would smooth peaks and dips, are left out.", "A reflectance is a flat surface's at normal incidence, and the colour is that of its mirror reflection in daylight. They and ε are means over polarisations. The film is free-standing and has that mean ε, and the sunlight is AM1.5G. The sphere is far smaller than the wavelength, and a value for a range is a mean over photon energy.", "The lowest plasmon is taken as the first energy at which ε₁ rises through zero with an ε₂ under 2, or under 5 if that zero is sharp. The strongest peak of energy loss can lie far higher. Over 8 eV ε₁ often grazes zero, so the plasmon can be many eV wide, and another zero could have counted. Its energy hasn't been tested against measurement."], "structure": {"cell": {"a": 7.806, "c": 4.098}, "sites": [["Ca", "1a", 0, 0, 0], ["Rh", "3j", 0.5373, 0.4627, 0], ["Rh", "3k", 0.2028, 0.7972, 0.5], ["Bi", "1c", "1/3", "2/3", 0], ["Bi", "3k", 0.8122, 0.1878, 0.5]], "relaxed_in": "r²SCAN", "starting_structure": "a calculated one from the Alexandria database"}, "values": {"unscreened_plasma_energy_of_free_electrons_eV": 2.85, "least_unscreened_plasma_energy_over_polarisations_eV": 2.73, "polarisation_of_plasmon_and_onset": "along c", "lowest_plasmon_eV": 15.89, "interband_onset_eV": null, "reflectance_percent": {"450 nm": 49, "550 nm": 54, "633 nm": 53, "650 nm": 53}, "permittivity_at_633_nm": {"ε1": 3.6, "ε2": 22}, "interband_ε2": {"0.5 eV": 43, "0.75 eV": 29, "1 eV": 32, "1.25 eV": 29, "1.5 eV": 25, "2 eV": 22, "3 eV": 12, "5 eV": 7.5}, "colour_CIELAB": {"L*": 78, "a*": -1, "b*": 5, "C*": 5}, "sunlight_absorbed_by_an_opaque_piece_percent": 46, "daylight_through_a_10_nm_film_percent": 22, "width_of_hyperbolic_range_eV": 0.0, "absorption_of_a_small_sphere_in_water_um2_per_um3": {"400 to 700 nm": 16, "700 to 1350 nm": 4.8}, "mean_interband_ε2_from_800_to_2500_nm": 31}, "ground_state": {"method": "r²SCAN", "program": "dft", "energy_above_hull_meV_per_atom": 79, "magnetic_order": "none"}, "notes_on_the_results": {"notes": ["The free electrons' plasma energy is 2.85 eV (2.7 across c and 3.1 along c). The plasmon is given for light polarised along c, where the crystal conducts best. That polarisation's ε₁ first rises through zero at 0.66 eV, but with an ε₂ of 24 that is too damped to count as a plasmon. The lowest zero that is sharp, or has little loss, is the plasmon at 15.89 eV.", "For light polarised along c, the ε₂ of the transitions between bands is already over 1 at 0.3 eV, the lowest energy that is looked at, so no onset is given. A clear window, in which it stays under 1 just above the plasmon, is looked for only where the plasmon lies under 5 eV.", "The absorption of a small sphere of it in water has no strong, clear peak between 0.5 and 5 eV, but rises to 56 μm² per μm³ by 5 eV. The sphere's plasmon needs ε₁ near −3.5 and a small ε₂.", "From 4.25 eV to 4.81 eV, ε₁ is negative for one polarisation and positive for another, and that is the widest of several such stretches. But to count as hyperbolic it has to be larger in size than ε₂ in both, and no such range is 0.05 eV wide. Within that stretch it comes nearest at 4.60 eV, where ε is 0.66 + 8.5i across c and −1.0 + 8.3i along c."]}, "run_times": {"this_property": ["r²SCAN single point with independent-particle optics (11 atoms, 396 k-points, 186 bands, k·p interpolation between the k-points): 2.4 min on 4 vCPUs (Intel Xeon)."]}}